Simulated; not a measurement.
{"formula": "Pd3V2S8", "space_group": "P-3m1", "property": "relaxed structure and formation energy", "method": {"name": "r²SCAN+rVV10", "program": "dft", "known_error": "On layered crystals in our tests, it missed measured formation enthalpies by 0.08 eV per atom and volumes by 1.9% on average. Its competing phases and elements may have used any of our builds. Put on one zero, their energies agreed within 0.13 meV per atom in nine of ten, but about one magnetic run in fifty ended in another state."}, "notes": ["The hull is built from a list of measured and predicted phases of these elements, in the same method. Most of those were relaxed by a learned potential and then loosely by DFT, which in a few left the potential's cell as it was.", "In our tests the cohesive energies of 22 transition metals missed by 0.4 eV per atom on average, and a compound carries its elements' errors in proportion.", "A label such as S1 counts that element's sites, in the structure's order.", "Our list of phases has no other structure of this formula, so none was compared."], "caution": "Some of these results are doubtful; see the notes after them.", "structure": {"cell": {"a": 7.235, "c": 6.352}, "sites": [["Pd", "3e", 0.5, 0, 0], ["V", "2d", "1/3", "2/3", 0.3119], ["S", "2d", "1/3", "2/3", 0.6331], ["S", "6i", 0.1716, 0.8284, 0.1852]], "relaxed_in": "r²SCAN+rVV10", "before_relaxation": {"source": "a calculated one from the Open Quantum Materials Database", "space_group": "P-3m1", "cell": {"a": 7.309, "c": 6.741}, "sites": [["Pd", "3e", 0.5, 0, 0], ["V", "2d", "1/3", "2/3", 0.2913], ["S", "2d", "1/3", "2/3", 0.5954], ["S", "6i", 0.172, 0.828, 0.173]]}}, "values": {"formation_energy_eV_per_atom": -0.663, "energy_above_hull_meV_per_atom": 53, "cohesive_energy_eV_per_atom": 4.34, "band_gap_eV": 1.01, "gap_is_direct": false, "least_direct_gap_eV": 1.49, "density_g_per_cm3": 3.91, "volume_Å3_per_atom": 22.15, "magnetic_order": "none", "dimensions_of_bonding": 2, "is_polar": false, "nearest_neighbours_Å": {"V–S": 2.04, "Pd–S": 2.37}, "neighbours": {"Pd": "6 S (4 at 2.37 and 2 at 3.13 Å) and 2 V at 2.88 Å [PdS₄ square, angles 84 to 96°]", "V": "4 S (1 at 2.04 and 3 at 2.18 Å) and 3 Pd at 2.88 Å [VS₄ tetrahedron]", "S1": "1 V at 2.04 Å and 3 Pd at 3.13 Å", "S2": "1 V at 2.18 Å and 2 Pd at 2.37 Å"}, "shortest_distances_of_other_pairs_Å": {"Pd–Pd": 3.62}, "lowest_mixture_of_other_formulas": [{"formula": "PdS2", "space_group": "Pbca", "share_of_atoms": 0.415, "formation_energy_eV_per_atom": -0.343, "structure_is_from": "the Materials Project"}, {"formula": "V5S8", "space_group": "C2/m", "share_of_atoms": 0.4, "formation_energy_eV_per_atom": -1.218, "structure_is_from": "the Materials Project"}, {"formula": "PdS", "space_group": "P4_2/m", "share_of_atoms": 0.185, "formation_energy_eV_per_atom": -0.469, "structure_is_from": "the Materials Project"}], "energy_above_that_mixture_meV_per_atom": 53}, "notes_on_the_results": {"notes": ["DFT reaches this structure both by itself and after a learned potential has taken the relaxation's first steps. No distortion of lower symmetry was looked for, except any that an order of spins or orbitals brings, so the crystal may be unstable against one.", "Through its 6 S, Pd shares edges with 4 Pd and 2 V, and corners with 2 V. Through its 4 S, V shares edges with 3 Pd, and corners with 3 Pd.", "The strongest bonds, judged by their lengths, form layers, and the shortest contact between those is Pd–S at 3.13 Å.", "The formation energy is relative to fcc Pd (ferromagnetic in r²SCAN+rVV10, unlike the real metal; the moments lower that metal by about 10 meV per Pd atom), bcc V and orthorhombic S₈.", "No moments survive from a start with parallel spins.", "The band gap is indirect, from L to K. The least direct gap lies at K.", "At its size, the gap in r²SCAN+rVV10 is typically 20 to 40% too narrow, by our tests, and can be under half the real one."]}, "run_times": {"relaxation_and_ground_state": ["The learned potential PET-OMat, first guess at the structure, which DFT may not use (13 atoms): 13 s on 4 vCPUs (AMD EPYC).", "r²SCAN+rVV10 single point, 2 runs (13 atoms, spin-polarised): 15 s (48 k-points) and 17 s (36 k-points) on 4 vCPUs (AMD EPYC).", "r²SCAN+rVV10 relaxation, 2 runs (13 atoms): 7 s (150 k-points, 2 steps) and 12 s (80 k-points, 8 steps) on 16 vCPUs (AMD EPYC).", "r²SCAN+rVV10 relaxation, 2 runs (13 atoms, 3×3×3 k-mesh): 11 s (3 steps) and 14 s (6 steps) on 4 vCPUs (AMD EPYC).", "r²SCAN+rVV10 single point with band energies, 2 runs (13 atoms, 48 k-points): 7 s (bands at 41 k-points) and 7 s (bands at 36 k-points) on 16 vCPUs (AMD EPYC).", "r²SCAN+rVV10 single point with band energies (13 atoms, 48 k-points, bands at 15 k-points): 12 s on 4 vCPUs (AMD EPYC).", "Together these used 14 vCPU-minutes."]}}